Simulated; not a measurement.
{"formula": "Sr2In", "space_group": "Cmcm", "property": "relaxed structure and formation energy", "method": {"name": "r²SCAN", "program": "dft", "known_error": "On alloys and other crystals with few anions or none in our tests, it missed measured formation enthalpies by 0.05 eV per atom and volumes by 1.5% on average. Its competing phases and elements may have used any of our builds. Put on one zero, their energies agreed within 0.13 meV per atom in nine of ten, but about one magnetic run in fifty ended in another state."}, "notes": ["The hull is built from a list of measured and predicted phases of these elements, in the same method. Most of those were relaxed by a learned potential and then loosely by DFT, which in a few left the potential's cell as it was.", "The states at the Fermi level are averaged over about 0.1 eV.", "A label such as Sr1 counts that element's sites, in the structure's order.", "The formation energy is relative to fcc Sr (ferromagnetic in r²SCAN, unlike the real metal; the moments lower that metal by about 8 meV per Sr atom) and tetragonal In."], "caution": "Some of these results are doubtful; see the notes after them.", "values": {"formation_energy_eV_per_atom": -0.343, "energy_above_hull_meV_per_atom": 87, "cohesive_energy_eV_per_atom": 2.34, "band_gap_eV": 0.0, "states_at_fermi_level_per_eV_per_atom": 0.54, "unenhanced_sommerfeld_coefficient_mJ_per_K2_per_mol_of_atoms": 1.27, "density_g_per_cm3": 3.98, "volume_Å3_per_atom": 40.31, "magnetic_order": "ferromagnetic", "kind_of_order_is_decided_in_this_method": false, "net_moment_μB_per_formula_unit": 0.22, "dimensions_of_bonding": 3, "is_polar": false, "nearest_neighbours_Å": {"Sr–In": 3.41}, "neighbours": {"Sr1": "6 In (2 at 3.52 and 4 at 3.65 Å) and 6 Sr (2 at 4.01, 2 at 4.12 and 2 at 4.19 Å)", "Sr2": "2 In at 3.41 Å (76° apart) and 8 Sr (4 at 3.93, 2 at 4.01 and 2 at 4.19 Å)", "In": "8 Sr (2 at 3.41, 2 at 3.52 and 4 at 3.65 Å)"}, "lowest_mixture_of_other_formulas": [{"formula": "Sr28In11", "space_group": "Imm2", "share_of_atoms": 0.565, "formation_energy_eV_per_atom": -0.388, "structure_is_from": "the Materials Project"}, {"formula": "Sr3In2", "space_group": "C2/c", "share_of_atoms": 0.435, "formation_energy_eV_per_atom": -0.484, "structure_is_by_analogy": true}], "energy_above_that_mixture_meV_per_atom": 87}, "structure": {"cell": {"a": 4.19, "b": 19.338, "c": 5.969}, "sites": [["Sr", "4c", 0, 0.0735, 0.25], ["Sr", "4c", 0, 0.788, 0.25], ["In", "4c", 0, 0.4274, 0.25]], "relaxed_in": "r²SCAN", "before_relaxation": {"source": "a calculated one from the Alexandria database", "space_group": "Cmcm", "cell": {"a": 4.064, "b": 19.742, "c": 6.014}, "sites": [["Sr", "4c", 0, 0.0772, 0.25], ["Sr", "4c", 0, 0.7902, 0.25], ["In", "4c", 0, 0.4317, 0.25]]}}, "notes_on_the_results": {"notes": ["DFT reaches this structure both by itself and after a learned potential has taken the relaxation's first steps. No distortion of lower symmetry was looked for, except any that an order of spins or orbitals brings, so the crystal may be unstable against one.", "A rougher run with slight opposed spins ended close enough in energy to parallel spins that those may not be the lowest, so the kind of order isn't decided.", "Another structure of this formula, one built by analogy with a form of Eu₂In, in space group Pnma, lies 79 meV per atom below the crystal. That structure has a formation energy of −0.422 eV per atom and 39.3 Å³ per atom, and is listed with 12 atoms in its primitive cell. On its own mesh of k-points, that structure's gap is zero in r²SCAN.", "DFT often gives a metal weak moments that the real one lacks, so this one's may not be real."]}, "run_times": {"relaxation_and_ground_state": ["The learned potential PET-MAD, first guess at the structure, which DFT may not use (6 atoms): 16 s on 4 vCPUs (AMD EPYC).", "r²SCAN single point, 10 runs: from 8 s (6 atoms, 162 k-points, light settings) to 51 s (6 atoms, 162 k-points, spin-polarised, light settings) on 4 vCPUs (Intel Xeon), summing to 4.0 min.", "r²SCAN single point, 3 runs (12 atoms, spin-polarised, light settings): from 14 s (80 k-points) to 72 s (96 k-points) on 16 vCPUs (Intel Xeon), summing to 1.7 min.", "r²SCAN relaxation, 5 runs (6 atoms): from 18 s (200 k-points, 8 steps) to 66 s (400 k-points, spin-polarised, 6 steps) on 16 vCPUs, summing to 2.5 min.", "r²SCAN relaxation (6 atoms, 60 k-points, spin-polarised, 5 steps): 3.0 min on 4 vCPUs (Intel Xeon).", "r²SCAN single point with band energies (6 atoms, 400 k-points, bands at 186 k-points, spin-polarised): 28 s on 16 vCPUs (Intel Xeon).", "Together these used 1.7 vCPU-hours."]}}